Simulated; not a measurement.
{"formula": "Pd(AsF6)2", "space_group": "P-1", "property": "band gap under pressure", "method": {"name": "r²SCAN+rVV10, from cells of slightly less and more volume with the shape and atoms relaxed, at 0 K", "program": "dft", "known_error": "In our tests of r²SCAN on nine mostly stiff crystals without moments, the gap's dE/d ln V was on average 1.0 eV from the measured one and its dE/dP 7 meV per GPa, though a soft crystal's error per GPa can be many times that."}, "notes": ["Its molecules, chains or layers are only weakly bound to one another, so the modulus, and any slope per GPa, is rough.", "The remaining notes are on the crystal's structure and ground state.", "A crystal with this formula and space group has been made, but this one began from another, predicted structure, and needn't have the same arrangement of atoms."], "caution": "Some of these results are doubtful; see the notes after them.", "structure": {"cell": {"a": 5.056, "b": 5.065, "c": 8.264, "alpha": 86.21, "beta": 76.09, "gamma": 68.38}, "sites": [["Pd", "1a", 0, 0, 0], ["As", "2i", 0.4746, 0.7658, 0.2693], ["F", "2i", 0.2821, 0.2011, 0.9362], ["F", "2i", 0.238, 0.7152, 0.4391], ["F", "2i", 0.2898, 0.1808, 0.6335], ["F", "2i", 0.26, 0.7094, 0.1282], ["F", "2i", 0.2783, 0.1189, 0.2596], ["F", "2i", 0.3293, 0.59, 0.7641]], "relaxed_in": "r²SCAN+rVV10", "starting_structure": "a guess, made by putting other elements into another crystal's structure, and relaxing or resizing it with learned potentials"}, "values": {"gap_slope_with_pressure_meV_per_GPa": -52.7, "gap_slope_with_log_volume_eV": 1.0, "least_direct_gap_slope_with_log_volume_eV": 0.99, "hydrostatic_bulk_modulus_GPa": 19.0}, "ground_state": {"method": "r²SCAN+rVV10", "program": "dft", "energy_above_hull_meV_per_atom": 46, "band_gap_eV": 0.99, "magnetic_order": "none"}, "notes_on_the_results": {"notes": ["With 2% less and more volume (steps of 0.02 in ln V), and the shape and atoms relaxed, the pressure changes by +0.42 and −0.34 GPa, which is a bulk modulus of 19.0 GPa. Each 1% of volume changes a by 0.20%, b by 0.67% and c by 0.17%, and the angles too.", "The r²SCAN+rVV10 gap changes by −20 meV when squeezed and by +20 meV when stretched, so dE/d ln V is 1.00 eV and dE/dP is −52.7 meV per GPa.", "The gap stays direct, so the least direct gap has nearly the same slope.", "A slope of under 1 eV in the volume is within the method's error, so even its sign is unsure.", "The remaining notes are on the crystal's structure and ground state.", "The crystal lies 46 meV per atom above another structure of this formula, one from our own calculations in space group P-1 too, with much the same sites but 4% smaller in volume.", "In our tests on compounds of Rh, Ir, Pd, Pt or Au with oxygen or a halogen, so narrow a gap in r²SCAN+rVV10 was typically 45 to 65% narrower than HSE06's, which may itself be too wide."]}, "run_times": {"this_property": ["r²SCAN+rVV10 relaxation in a fixed cell, 11 runs (15 atoms, 224 k-points): from 8 s (1 step) to 34 s (6 steps) on 16 vCPUs, summing to 3.8 min.", "r²SCAN+rVV10 single point with band energies, 3 runs (15 atoms, bands at 89 k-points): from 9 s to 10 s (both of those: 120 k-points) on 16 vCPUs (AMD EPYC), summing to 28 s.", "Together these used 68 vCPU-minutes."]}}